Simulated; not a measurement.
{"formula": "SnO", "space_group": "P4/nmm", "property": "a dopant's or impurity's charge states, levels and formation energy", "of": {"defect": "As on O's site"}, "series": ["Guests on O's site in SnO (P4/nmm)", "As on O's site in different crystals"], "results": {"r²SCAN+rVV10": {"method": {"name": "r²SCAN+rVV10 supercell at one k-point, searched from several starting structures in PBEsol, corrected for its size, and set against HSE06's band edges, with the energies of the states that are stable or nearly so from a larger supercell of 100 atoms at four k-points", "program": "VASP 6.6.1 for the supercells and the alignment of the band edges, and our DFT code for the host's permittivities, gap in HSE06 and competing phases, with our own scripts for the search, the relaxations and the size correction", "known_error": "As it's run here, 23 levels of single acceptors were 0.20 eV from measured ones on average, or 48% of their mean depth, and mostly too deep. It gave no value for 1 more, which may be the harder ones. For impurities of all sorts it missed our pass mark in Ge, since it lacked over a fifth of the levels and it often mistook the change from one guest to another: 29 levels were 24% of the gap off on average, and mostly too high. The tests of the method as it's run here weren't blind: the calculation, and our rules for which values count, were refined after results on those cases had been seen, though nothing was fitted to them. With earlier builds and no larger supercell, a blind test missed our pass mark on 15 acceptors, whose depths were 0.20 eV from measured ones on average (75% of the mean depth), and mostly too large. Formation energies were checked only for 8 interstitial 3d metals in Si, and were 0.43 eV (16%) from measured ones on average, and mostly too low.", "formation_energies": "They are VASP's, all lowered by 0.09 eV, which is our DFT code's difference from it on single points at a charge of −1, each with its own elements. That is because VASP's PAW files here are lighter."}, "values": {"host_band_gap_in_HSE06_eV": 0.27, "stable_charges": [0, -1], "transition_levels": [{"charges": "0/-1", "rests_on": "a hydrogen-like model with r²SCAN's band mass", "above_valence_band_eV": 0.11, "below_conduction_band_eV": 0.16, "kind": "shallow acceptor"}], "formation_energy_with_fermi_level_at_valence_band_top_eV": {"0": 2.65, "-1": 2.76}, "formation_energy_with_fermi_level_in_mid_gap_eV": 2.62, "growth_for_these_energies": {"favours_the_defect": "most", "chemical_potentials_from_elements_at_0_K_eV": {"As": -0.2, "O": -2.93}, "in_equilibrium_with": ["the phases into which the crystal would decompose, in its place", "elemental Sn", "solid Sn₄As₃ from the Materials Project", "solid SnO₂ from the Materials Project"]}}, "bader_charges": {"method": "Bader's partition of r²SCAN+rVV10's density in our DFT code, on VASP's structures and spins, in units of e. They are usually much smaller than formal charges.", "by_the_cell's_charge": {"−1": {"guest": -0.84, "atom_that_it_replaces": -1.33, "nearest_neighbours": [{"element": "Sn", "count": 4, "mean_charge": 1.03, "in_the_perfect_crystal": 1.33}, {"element": "O", "count": 4, "mean_charge": -1.33, "in_the_perfect_crystal": -1.33}]}}}, "second_code": {"method": "Our DFT code repeated the stable states in r²SCAN+rVV10 as single points on VASP's structures and spins, with its own PAW files and its own energies of the elements. It then searched each for a lower electronic state, with the spin free and the atoms held. The structures, the band edges, any change in a larger supercell and any hydrogen-like estimate are taken from the first calculation, so those aren't checked.", "formation_energy_from_the_elements_in_mid_gap": {"VASP_eV": 5.46, "dft_eV": 5.36, "difference_as_percent": -1.7}, "search_by_charge": {"−1": "It found no state more than 0.05 eV lower."}}}, "HSE06": {"method": {"name": "HSE06 supercell at one k-point, with the atoms relaxed from where r²SCAN+rVV10 left them after a search in PBEsol, and corrected for its size, with r²SCAN+rVV10's changes of energy in a larger supercell of 100 atoms at four k-points", "program": "Our DFT code, after the semilocal runs in VASP 6.6.1, with our own scripts for the search, the relaxations and the size correction", "known_error": "As it's run here, 22 levels of single acceptors were 0.12 eV from measured ones on average, or 29% of their mean depth. It gave no value for 2 more, which may be the harder ones. For impurities of all sorts it missed our pass mark in Ge, since it lacked over a fifth of the levels and it often mistook the change from one guest to another: 30 levels were 24% of the gap off on average, and mostly too high. The tests of the method as it's run here weren't blind: the calculation, and our rules for which values count, were refined after results on those cases had been seen, though nothing was fitted to them."}, "values": {"host_band_gap_eV": 0.33, "stable_charges": [0, -1], "further_charges_may_be_stable": true, "transition_levels": [{"charges": "0/-1", "rests_on": "a hydrogen-like model with r²SCAN's band mass", "above_valence_band_eV": 0.11, "below_conduction_band_eV": 0.22, "kind": "shallow acceptor"}]}}, "DD-RSH-CAM": {"method": {"name": "DD-RSH-CAM supercell at one k-point, with the atoms relaxed from where r²SCAN+rVV10 left them after a search in PBEsol, and corrected for its size, with r²SCAN+rVV10's changes of energy in a larger supercell of 100 atoms at four k-points", "program": "Our DFT code, after the semilocal runs in VASP 6.6.1, with our own scripts for the search, the relaxations and the size correction", "known_error": "As it's run here, 20 levels of single acceptors were 0.53 eV from measured ones on average, or 122% of their mean depth, and mostly too deep. We count that as a miss. It gave no value for 4 more, which may be the harder ones. For impurities of all sorts it missed our pass mark in Ge, since it lacked over a fifth of the levels and it often mistook the change from one guest to another: 30 levels were 23% of the gap off on average, and mostly too high. The tests of the method as it's run here weren't blind: the calculation, and our rules for which values count, were refined after results on those cases had been seen, though nothing was fitted to them."}, "values": {"stable_charges": null, "transition_levels": null}}}, "agreement": "The functionals r²SCAN+rVV10 and HSE06 agree that this defect can turn negative (an acceptor level), and that it is stable at a charge of 0 and −1. A level counts here however deep it is, and needn't dope the crystal. Further charges may be stable in HSE06. The defect has no settled list of charges in DD-RSH-CAM. The one level that can be compared is (0/−1): r²SCAN+rVV10 and HSE06 make it shallow by the same hydrogen-like model, and differ by 8% of the gap. Levels that aren't settled in DD-RSH-CAM are left out of this comparison, and may differ more. These results aren't independent: the hybrids start from r²SCAN+rVV10's structures and spins, or from each other's, and try no other charge, and r²SCAN+rVV10 takes HSE06's band edges.", "formation_energy_from_the_elements_in_mid_gap": {"about": "The guest comes from its element at 0 K, and any atom that it replaces returns to its own, so no compound limits their chemical potentials. The Fermi level is in the middle of HSE06's gap, and each method has its own lowest charge there. The elements have r²SCAN's structures and magnetic orders in each method, but for weak moments and moves worth under 0.05 eV, and any change that r²SCAN found in a larger supercell is added in each. Unless it's noted otherwise, the r²SCAN and rev-vdW-DF2 values are VASP's, shifted by our DFT code's difference from it on single points in r²SCAN. The HSE06 value comes from the same code and supercells as its levels, with no dispersion forces. The rev-vdW-DF2 value comes from single points in VASP on r²SCAN's structures and spins, at each charge within 0.5 eV of the lowest in r²SCAN. HSE06's and rev-vdW-DF2's formation energies haven't been checked against measurements.", "r²SCAN+rVV10": {"program": "VASP, shifted towards our DFT code", "charge": -1, "energy_eV": 5.36}, "HSE06": {"program": "our DFT code", "charge": -1, "energy_eV": 4.98, "by_charge_with_fermi_level_at_valence_band_top_eV": {"−1": 5.15}}, "rev-vdW-DF2": {"program": "VASP, shifted towards our DFT code", "charge": -1, "energy_eV": 5.43}, "agreement": {"on_the_sign": "they agree", "spread_eV": 0.45, "spread_as_percent_of_the_mean_size": 9}}, "explaining_quantities": {"about": "These are for the first supercell, and the charges that came out stable, except those whose energy is only an estimate. Each functional relaxes from the last one's structure, and stops once it's predicted to gain under 8 meV more (16 in r²SCAN, after its first step), so distances may be a few hundredths of an Å off its own minimum, or still the last one's. One k-point can split bonds that should be equal, by as much as 6% for a soft centre in a narrow gap, and so a splitting of that size doesn't show a real distortion. A guest's move off its site may be false too. Orbitals are Kohn–Sham ones at the supercell's one k-point, which misses the band edges, and count from that functional's own valence-band top with no correction for the cell's charge, so they aren't transition levels. The nearest atoms needn't all be bonded.", "host_band_edges_on_r²SCAN+rVV10's_structure_with_the_mean_potentials_aligned": {"r²SCAN+rVV10": {"valence_band_top_eV": 0.0, "conduction_band_bottom_eV": 0.03}, "HSE06": {"valence_band_top_eV": -0.16, "conduction_band_bottom_eV": 0.11}}, "host_static_permittivity_in_r²SCAN_principal_values": [12.6, 22.2, 22.2], "r²SCAN+rVV10": {"moments_and_shares": "within VASP's atomic spheres", "nearest_atoms_of_the_replaced_atom_Å": {"Sn": [2.22, 2.22, 2.22, 2.22], "O": [2.68, 2.68, 2.68, 2.68]}, "by_charge": {"-1": {"nearest_atoms_Å": {"Sn": [2.57, 2.58, 2.58, 2.59], "O": [2.96, 2.97, 3.04, 3.04]}, "guest_off_its_site_Å": 0.26, "largest_move_of_a_host_atom_Å": 0.53, "the_cell's_moment_μB": 0, "highest_filled_orbital": {"eV": -0.17, "percent_on_the_guest": 4}, "lowest_empty_orbital": {"eV": 0.9, "percent_on_the_guest": 1}}}}, "HSE06": {"moments_and_shares": "Hirshfeld's and Voronoi's, in our DFT code", "nearest_atoms_of_the_replaced_atom_Å": {"Sn": [2.21, 2.21, 2.21, 2.21], "O": [2.68, 2.68, 2.68, 2.68]}, "by_charge": {"+1": {"is_settled": false, "nearest_atoms_Å": {"Sn": [2.57, 2.58, 2.59, 2.6], "O": [2.97, 3.01, 3.04, 3.05]}, "guest_off_its_site_Å": 0.24, "largest_move_of_a_host_atom_Å": 0.53, "the_cell's_moment_μB": 0, "highest_filled_orbital": {"eV": -0.51, "percent_on_the_guest": 9}, "lowest_empty_orbital": {"eV": 0.32, "percent_on_the_guest": 8}}, "-1": {"nearest_atoms_Å": {"Sn": [2.58, 2.6, 2.6, 2.6], "O": [3.01, 3.05, 3.07, 3.1]}, "guest_off_its_site_Å": 0.08, "largest_move_of_a_host_atom_Å": 0.61, "the_cell's_moment_μB": 0, "highest_filled_orbital": {"eV": -0.2, "percent_on_the_guest": 6}, "lowest_empty_orbital": {"eV": 1.27, "percent_on_the_guest": 2}}}}, "DD-RSH-CAM": {"moments_and_shares": "Hirshfeld's and Voronoi's, in our DFT code", "nearest_atoms_of_the_replaced_atom_Å": {"Sn": [2.2, 2.2, 2.2, 2.2], "O": [2.68, 2.68, 2.68, 2.68]}, "by_charge": {"+1": {"is_settled": false, "nearest_atoms_Å": {"Sn": [2.58, 2.58, 2.6, 2.62], "O": [3.01, 3.04, 3.07, 3.08]}, "guest_off_its_site_Å": 0.22, "largest_move_of_a_host_atom_Å": 0.54, "the_cell's_moment_μB": 0, "highest_filled_orbital": {"eV": -0.47, "percent_on_the_guest": 9}, "lowest_empty_orbital": {"eV": 0.6, "percent_on_the_guest": 9}}, "0": {"is_settled": false, "nearest_atoms_Å": {"Sn": [2.58, 2.59, 2.61, 2.61], "O": [3.03, 3.04, 3.06, 3.06]}, "guest_off_its_site_Å": 0.2, "largest_move_of_a_host_atom_Å": 0.56, "the_cell's_moment_μB": 1, "moment_on_the_guest_μB": 0.09, "highest_filled_orbital": {"eV": -0.05, "percent_on_the_guest": 7}, "lowest_empty_orbital": {"eV": 0.6, "percent_on_the_guest": 8}}, "-1": {"is_settled": false, "nearest_atoms_Å": {"Sn": [2.59, 2.59, 2.6, 2.6], "O": [3.02, 3.05, 3.09, 3.12]}, "guest_off_its_site_Å": 0.09, "largest_move_of_a_host_atom_Å": 0.62, "the_cell's_moment_μB": 0, "highest_filled_orbital": {"eV": -0.17, "percent_on_the_guest": 6}, "lowest_empty_orbital": {"eV": 1.5, "percent_on_the_guest": 2}}}}}, "structure": {"host": {"relaxed_in": "r²SCAN+rVV10", "relaxed_by": "our DFT code", "origin_choice": 2, "cell": {"a": 3.795, "c": 4.767}, "sites": [["Sn", "2c", 0.25, 0.25, 0.2403], ["O", "2a", 0.75, 0.25, 0]], "starting_structure": "a measured one from the Crystallography Open Database"}, "defect_in_r²SCAN+rVV10": {"supercell_vectors_Å": [[7.589, -3.795, 4.767], [3.795, 7.589, -4.767], [-3.795, 7.589, 4.767]], "the_16_nearest_atoms_from_the_guest_by_charge_Å": {"-1": [["Sn", -0.17, -2.01, -1.6], ["Sn", 0.11, 2.12, -1.47], ["Sn", 2.39, 0.04, 0.99], ["Sn", -2.32, 0.19, 1.14], ["O", 2.31, -1.85, -0.05], ["O", -2.2, 2.0, 0.03], ["O", -2.05, -2.16, -0.59], ["O", 2.07, 2.18, -0.44], ["O", 0.12, -3.65, -0.2], ["Sn", 0.03, -1.78, 3.36], ["O", -0.08, 3.83, -0.19], ["Sn", -0.06, 1.89, 3.34], ["O", -3.83, -0.02, -0.37], ["O", 3.92, 0.14, -0.55], ["Sn", -1.93, -3.66, 0.88], ["Sn", 1.94, 0.14, -3.82]]}}}, "notes": {"on all the methods": ["Charges from +1 to −1 were calculated, in a supercell of 48 atoms whose images lie 9.7 Å apart. There, at one mean-value k-point, away from Γ, VASP relaxed 49 defect structures with PBEsol, and then, with r²SCAN+rVV10, the best at each charge that the defect held. A relaxation stops, often at its first step in the second functional, once it is predicted to gain under 4 meV more in the first or 8 meV in the second (16 after its first step), and that gain is counted. One that runs out of steps may have up to 50 meV left. The size correction (after Kumagai and Oba) uses a static permittivity of 13 to 22 by axis. That permittivity may not be converged. Of the structures in PBEsol, 36 began from random distortions, at charges of +1, 0 and −1, and 13 of these came to no usable end. Where PBEsol left other forms near the best there, the lowest few were relaxed in r²SCAN+rVV10 too. Last, two in PBEsol began from the best structure of a nearby charge. That stage, with its finds carried to nearby charges, lowered the first supercell's own state by 0.15 eV at −1.", "Every value leaves out spin–orbit coupling.", "The host was relaxed with its symmetry kept. On a coarser k-mesh that both codes took, VASP's gap with the supercell's PAW files differs from our DFT code's in HSE06 by +0.017 eV (+6.2%), and in DD-RSH-CAM by +0.030 eV (+8.4%).", "DD-RSH-CAM's share of exact exchange comes from the electronic permittivity in r²SCAN, and wasn't made self-consistent. Fitted to the screening in the random-phase approximation on r²SCAN's bands, its inverse range is 1.30 Å⁻¹.", "The search can still miss a lower structure. In 91 settled defects of a random sample, twelve further random starting structures at each charge that they held lowered the least energy at some Fermi level by over 0.1 eV in 11, in r²SCAN's first supercell. The median of those falls was 0.4 eV (17% of the gap), and the largest 1.9 eV. Counting unstable charges too, 27 of 424 states fell by over 0.1 eV. This record's values include no such further random structures.", "At a charge of −1, the stage with random starts replaced the search's earlier state, for a gain of under 0.5 eV. That earlier state didn't go on to any larger supercell or hybrid, where it could be the lower. ", "To scale any error here, 0.1 eV is 37% of this crystal's gap in HSE06. The tests and other runs of ours that the methods' notes cite mostly used earlier builds of the programs."], "on r²SCAN+rVV10": ["Aligned by the mean electrostatic potential, HSE06's valence-band top lies 0.16 eV below r²SCAN+rVV10's, and its conduction-band bottom 0.08 eV above r²SCAN+rVV10's, whose gap is 0.03 eV with the supercell's settings. Since its bands meet or nearly do, r²SCAN+rVV10's edges needn't be the same states as HSE06's, so whatever rests on them is rough. Unless it is said below, a deep level stays put while those edges move, so its depth changes by that edge's shift.", "With r²SCAN+rVV10, VASP also relaxed the states that are stable or nearly so in a larger supercell, of 100 atoms whose images lie 12.3 Å apart, and corrected them likewise. That changed their energies by −0.09 eV at +1, −0.20 eV at 0 and +0.01 eV at −1. In that cell they and the perfect crystal were last relaxed with four k-points in place of one, which by itself changed their energies by up to 0.02 eV, except that a state with a trapped or a widely spread carrier kept one, and takes that change from a state without it. The results include those changes, while the structures are the first cell's. Any other charge takes the change of the nearest one that was repeated. Counting from the valence-band top, the first cell alone gave (0/−1) shallow, about 0.11 eV from the valence-band top by a hydrogen-like model.", "The level (0/−1) is shallow: no deeper state of its hole was found by a search that began in PBEsol, and a hydrogen-like model with a calculated band mass of 2.6 free-electron masses binds it by roughly 0.11 eV.", "At a charge of −1, it has 4 Sn at 2.58 Å and 4 O at 2.96 to 3.04 Å, where O had 4 Sn at 2.22 Å and 4 O at 2.68 Å, and lies 0.3 Å off the site.", "These energies put the crystal 40 meV per atom above its competing phases of other formulas, so it is taken as level with them, which narrows the chemical potentials' range or fixes them.", "With the Fermi level at the valence-band top, the formation energy is 2.93 eV at a charge of +1. By these runs that charge is never stable, and in a larger cell the defect may not keep it.", "O₂ is taken as no richer than at 1000 K and 1 bar, and all else is at 0 K.", "The supercell's shape and volume were held, and the strain around this As reaches its images, so the formation energies may be too high or too low.", "The chemical potentials rest on energies at 0 K in r²SCAN+rVV10, by our DFT code, of the elements, the host and any competing phases, each relaxed within its symmetry and searched for lower magnetic states in small cells. Those phases were picked from lists of known and predicted crystals by earlier calculations and learned potentials' estimates, so one may have been missed. Unmeasured cells that seem to be only the host with a little of the guest weren't counted.", "Only the nearest neighbours are listed, so longer bonds may be left out."], "on HSE06": ["Our DFT code then relaxed the perfect cell and three of the defect's structures in HSE06, on the same lattice but without dispersion forces. The perfect cell's atoms moved by up to 0.02 Å, which gained 0.05 eV, and the defect's structures were given the same moves beforehand. The valence-band top and the gap of 0.33 eV are HSE06's by our DFT code for the crystal's own cell, whose atoms were relaxed likewise, but on a k-mesh and with its symmetry kept. That widened the gap by 0.06 eV.", "A carrier is widely spread in the hybrid. In so small a cell such a hole's exchange with itself and the size correction tend to make its level too deep, and it may really be shallow. The levels beside a charge of +1 aren't settled.", "A charge of +1 isn't counted, since its last carriers are probably the band's own, which only so small a cell holds near the defect.", "At each structure's end our DFT code searched for a lower electronic state, with the net spin free. The atoms were held in that search, so it can miss a state that is lower only once they have moved. For the states that count it found none more than 0.03 eV lower.", "With r²SCAN+rVV10, VASP also relaxed the states that are stable or nearly so in a larger supercell, of 100 atoms whose images lie 12.3 Å apart, and corrected them likewise. That changed their energies by −0.09 eV at +1, −0.20 eV at 0 and +0.01 eV at −1. In that cell they and the perfect crystal were last relaxed with four k-points in place of one, which by itself changed their energies by up to 0.02 eV, except that a state with a trapped or a widely spread carrier kept one, and takes that change from a state without it. HSE06 wasn't run in that cell, and its energies at those charges are given the same changes. Any other charge takes the change of the nearest one that was repeated.", "As the Fermi level rises through the gap, the defect's charge seems to go from +1 to 0, then −1. (+1/0) isn't settled, and came out 0.06 eV above the valence-band top and 0.27 eV below the conduction-band bottom. (0/−1) is shallow: no deeper state of its hole was found, and a hydrogen-like model with a calculated band mass of 2.6 free-electron masses binds it by roughly 0.11 eV.", "Counting from the valence-band top, the study from r²SCAN+rVV10's energies, in HSE06's gap of 0.27 eV on r²SCAN's structure, has (0/−1) shallow, about 0.11 eV from the valence-band top by a hydrogen-like model.", "At a charge of −1, it has 4 Sn at 2.59 Å and 4 O at 3.01 to 3.10 Å, where O had 4 Sn at 2.21 Å and 4 O at 2.68 Å. At a charge of +1, it has 4 Sn at 2.57 to 2.60 Å and 4 O at 2.97 to 3.05 Å, where O had 4 Sn at 2.21 Å and 4 O at 2.68 Å.", "The defect's own relaxation in HSE06 gained 0.22 eV at +1, 0.03 eV at 0 and 0.08 eV at −1. At a charge of +1 a carrier has a wide orbital, which in so small a cell gains up to 0.16 eV too much by exchange with itself, so it may be bound that much less.", "A shallow level's depth isn't the hybrid's own, since the model takes the mass and permittivity that the study in r²SCAN used.", "Only the nearest neighbours are listed, so longer bonds may be left out."], "on DD-RSH-CAM": ["Our DFT code then relaxed the perfect cell and three of the defect's structures in DD-RSH-CAM, on the same lattice but without dispersion forces. The perfect cell's atoms moved by up to 0.03 Å, which gained 0.26 eV, and the defect's structures were given the same moves beforehand. The valence-band top and the gap of 0.56 eV are DD-RSH-CAM's by our DFT code for the crystal's own cell, whose atoms were relaxed likewise, but on a k-mesh and with its symmetry kept. That widened the gap by 0.20 eV. DD-RSH-CAM's share of exact exchange falls from 100% at short range to 13% at long range, which is the inverse of the crystal's electronic permittivity, and is half way between at 0.4 Å.", "At each structure's end our DFT code searched for a lower electronic state, with the net spin free. The atoms were held in that search, so it can miss a state that is lower only once they have moved. For the states that count it found none more than 0.03 eV lower.", "With r²SCAN+rVV10, VASP also relaxed the states that are stable or nearly so in a larger supercell, of 100 atoms whose images lie 12.3 Å apart, and corrected them likewise. That changed their energies by −0.09 eV at +1, −0.20 eV at 0 and +0.01 eV at −1. In that cell they and the perfect crystal were last relaxed with four k-points in place of one, which by itself changed their energies by up to 0.02 eV, except that a state with a trapped or a widely spread carrier kept one, and takes that change from a state without it. DD-RSH-CAM wasn't run in that cell, and its energies at those charges are given the same changes. Any other charge takes the change of the nearest one that was repeated.", "Its levels in DD-RSH-CAM aren't settled, since at a charge of +1 and 0 a carrier has a wide orbital, which in so small a cell gains up to 0.3 eV too much by exchange with itself.", "Counting from the valence-band top, the study from r²SCAN+rVV10's energies, in HSE06's gap of 0.3 eV, has (0/−1) shallow, about 0.11 eV from the valence-band top by a hydrogen-like model.", "These further numbers aren't settled. By DD-RSH-CAM's own states, at +1, 0 and −1, (+1/0) lies 0.10 eV above the valence-band top, and (0/−1) lies 0.18 eV below the conduction-band bottom. The energy of so spread a hole depends on the cell. At its one k-point, the perfect crystal's highest filled level lies 0.26 eV below the valence-band top, and the hole gains up to 0.26 eV by exchange with itself."]}, "run_times": ["HSE06 single point, with a search for lower states, in our DFT code (48 atoms): 163 s on 8 vCPUs (AMD EPYC).", "HSE06 relaxation, with a search for lower states, in our DFT code, 4 runs (48 atoms): 127 to 1,898 s each on 8 vCPUs (AMD EPYC, Intel Xeon).", "HSE06 band edges of the host in our DFT code (4 atoms): 5 s on 16 vCPUs (AMD EPYC).", "HSE06 relaxation of the host's own cell in our DFT code (4 atoms): 30 s on 8 vCPUs (Intel Xeon).", "HSE06 band edges of the host in our DFT code (4 atoms): 15 s on 8 vCPUs (AMD EPYC).", "DD-RSH-CAM single point, with a search for lower states, in our DFT code (48 atoms): 249 s on 8 vCPUs (AMD EPYC).", "DD-RSH-CAM relaxation, with a search for lower states, in our DFT code, 5 runs (48 atoms): 233 to 2,680 s each on 8 vCPUs (AMD EPYC, Intel Xeon).", "DD-RSH-CAM band edges of the host in our DFT code (4 atoms): 12 s on 16 vCPUs (AMD EPYC).", "DD-RSH-CAM relaxation of the host's own cell in our DFT code (4 atoms): 20 s on 8 vCPUs (AMD EPYC).", "DD-RSH-CAM band edges of the host in our DFT code (4 atoms): 45 s on 8 vCPUs (Intel Xeon).", "HSE06 single point of a reference in our DFT code, 2 runs (2 atoms): 10 to 57 s each on 8 vCPUs (AMD EPYC).", "r²SCAN+rVV10 single point, with a search for lower states, in our DFT code, 2 runs (48 atoms): 29 to 40 s each on 8 vCPUs (AMD EPYC).", "r²SCAN+rVV10 single point of a reference in our DFT code, 2 runs (2 atoms): 8 to 19 s each on 8 vCPUs (AMD EPYC)."]}